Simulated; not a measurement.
{"formula": "BaCuF4", "space_group": "Cmc2_1", "property": "altermagnetism and spin splitting", "method": {"name": "r²SCAN", "program": "dft", "known_error": "Its classing of a given order agreed with a second analysis for all 137 antiferromagnets in our tests, so it is as sure as the calculated order and structure."}, "notes": ["The remaining notes are on the crystal's structure and ground state.", "r²SCAN can choose the wrong magnetic order, or give one to a crystal that really has none."], "caution": "The crystal's structure or ground state is in some doubt; see the notes after the results.", "values": {"is_altermagnet": false, "largest_spin_moment_within_a_sphere_μB": 0.74, "best_other_order_less_best_altermagnet_meV_per_magnetic_atom": -0.8}, "structure": {"cell": {"a": 4.537, "b": 13.866, "c": 5.481}, "sites": [["Ba", "4a", 0, 0.1339, 0], ["Cu", "4a", 0, 0.4059, 0.023], ["F", "4a", 0, 0.0715, 0.5188], ["F", "4a", 0, 0.3008, 0.2398], ["F", "4a", 0, 0.3243, 0.7488], ["F", "4a", 0, 0.4813, 0.3206]], "relaxed_in": "r²SCAN", "starting_structure": "a measured one from the Crystallography Open Database"}, "ground_state": {"method": "r²SCAN", "program": "dft", "energy_above_hull_meV_per_atom": 0, "magnetic_order": "antiferromagnetic"}, "notes_on_the_results": {"notes": ["In the calculated order, spins are opposed in all of the Cu–Cu pairs at 3.78 Å and in all at 4.54 Å. The real crystal's pattern can be another.", "It isn't an altermagnet, since a translation takes one spin's atoms to the other's, which makes the two spins' bands the same at every k-point. Of the orders that were searched, the best altermagnet lies 0.8 meV per Cu higher. That compares the best order of each sort on the structure and k-points of the search's rougher runs, and so leaves out what each gains by relaxing.", "The remaining notes are on the crystal's structure and ground state.", "Learned potentials relaxed some other structures of this formula and put them higher, and DFT didn't calculate them, so one may still be lower.", "Without a U, the gap in r²SCAN of a compound with moments on an open d shell can be several times too narrow."]}}